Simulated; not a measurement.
{"series": "Loss of SMe2 from Hf(SMe2)Z4 as a neutral molecule, in the gas", "what_changes": "the ligand Z, which stays", "about": "These values are gathered from the members' own records, and the series may have further members that aren't given here. A pair of members is compared in the methods that have both. The methods disagree on it if two put it in opposite orders, each by more than any stated margin, and it's otherwise too close to tell if one is within that margin. Signs are counted likewise. A percentage is null where the mean size is within the margin. Agreement between methods doesn't show that they're right.", "quantities": [{"quantity": "the reaction's enthalpy at 298 K, in kJ/mol", "methods_and_checks": ["Single points, in Gaussian bases, on PBE0-D3(BJ) structures, with shared vibrational and spin–orbit terms. CCSD(T) is in a triple-zeta basis, with MP2's correction to quadruple zeta. A member may never have been made. The check that follows covers only the members that are marked as within it. On 25 measured binding enthalpies of neutral ligands (mostly CO on transition metals, and amines and ethers on group 13), ωB97M-V is off by a mean of 13 kJ/mol (12%), and misses the marks that were set beforehand."], "members": [{"member": "HfF4(SMe2) (Z = F)", "ωB97M-V": 73.9, "PBE0-D3(BJ)": 71.9, "r²SCAN-D4": 74.5, "ωB97M(2)": 76.1, "CCSD(T)": 72.3}, {"member": "HfCl4(SMe2) (Z = Cl)", "ωB97M-V": 74.9, "PBE0-D3(BJ)": 76.5, "r²SCAN-D4": 71.9, "ωB97M(2)": 77.2, "CCSD(T)": 73.5}, {"member": "Hf(NMe2)4(SMe2) (Z = NMe2, dimethylamido)", "ωB97M-V": 41.4, "PBE0-D3(BJ)": 39.4, "r²SCAN-D4": 36.7, "ωB97M(2)": 41.8}, {"member": "Hf(OMe)4(SMe2) (Z = OMe, methoxo)", "ωB97M-V": 41.8, "PBE0-D3(BJ)": 40.3, "r²SCAN-D4": 42.6, "ωB97M(2)": 43.0, "CCSD(T)": 39.8}], "agreement": {"margin": 4.0, "all methods": {"on_each_member's_sign": {"agree": 4, "disagree": 0}, "on_each_pair's_order": {"agree": 4, "disagree": 0, "too_close_to_tell": 2}}, "PBE0-D3(BJ) against ωB97M-V": {"on_each_member's_sign": {"agree": 4, "disagree": 0}, "on_each_pair's_order": {"agree": 4, "disagree": 0, "too_close_to_tell": 2}, "mean_difference": -0.975, "mean_absolute_difference_as_percent_of_the_mean_size": 3.1, "mean_absolute_difference_in_changes_between_members_as_percent_of_their_mean_size": 8.5}, "r²SCAN-D4 against ωB97M-V": {"on_each_member's_sign": {"agree": 4, "disagree": 0}, "on_each_pair's_order": {"agree": 4, "disagree": 0, "too_close_to_tell": 2}, "mean_difference": -1.57, "mean_absolute_difference_as_percent_of_the_mean_size": 3.9, "mean_absolute_difference_in_changes_between_members_as_percent_of_their_mean_size": 15.2}, "ωB97M(2) against ωB97M-V": {"on_each_member's_sign": {"agree": 4, "disagree": 0}, "on_each_pair's_order": {"agree": 4, "disagree": 0, "too_close_to_tell": 2}, "mean_difference": 1.52, "mean_absolute_difference_as_percent_of_the_mean_size": 2.6, "mean_absolute_difference_in_changes_between_members_as_percent_of_their_mean_size": 5.1}, "CCSD(T) against ωB97M-V": {"on_each_member's_sign": {"agree": 3, "disagree": 0}, "on_each_pair's_order": {"agree": 2, "disagree": 0, "too_close_to_tell": 1}, "mean_difference": -1.67, "mean_absolute_difference_as_percent_of_the_mean_size": 2.6, "mean_absolute_difference_in_changes_between_members_as_percent_of_their_mean_size": 1.8}}}, {"quantity": "the length of the bond that breaks, in Å", "methods_and_checks": ["Relaxed in PBE0-D3(BJ), in the DFT code. On 33 measured gas-phase bond lengths, PBE0-D3(BJ) is off by a mean of 0.009 Å (0.5%), and passes the marks that were set beforehand."], "members": [{"member": "HfF4(SMe2) (Z = F)", "PBE0-D3(BJ)": 2.816}, {"member": "HfCl4(SMe2) (Z = Cl)", "PBE0-D3(BJ)": 2.782}, {"member": "Hf(NMe2)4(SMe2) (Z = NMe2, dimethylamido)", "PBE0-D3(BJ)": 2.922}, {"member": "Hf(OMe)4(SMe2) (Z = OMe, methoxo)", "PBE0-D3(BJ)": 2.875}]}]}